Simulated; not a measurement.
{"material": "amorphous La₀.₉Ti₀.₁O₁.₅₅ on GaP", "family": "amorphous insulators on silicon, germanium and other cubic channels", "design": {"channel": "GaP", "host": "La", "guest": "Ti", "share": 0.1, "nitrogen": 0}, "what": "band alignment of amorphous La₀.₉Ti₀.₁O₁.₅₅ and GaP(001), as the mean of 10 stacks", "method": "A stack is periodic, with two abrupt interfaces on GaP(001), and has no native oxide, interlayer, hydrogen or fixed charge. Both of the channel's faces end in Ga. The insulator has just enough extra anions to take the electrons of the faces' cut bonds. The insulator was melted and quenched between the faces by the learned potential PET-MAD, with every mass set to 25 u, under restraints that keep the channel whole, its back bonds free of anions, the anions apart and the film unpolarised. Then r²SCAN relaxed it for up to about eight steps at one k-point, with the channel's inner planes held, and lined up the two sides by the potentials at their atoms. The insulator's edges are medians over 6 cells of the glass alone, which PET-MAD quenched and r²SCAN relaxed. They are from PBE0 with 1/ε∞ of exact exchange, in one snapshot of PET-MAD's zero-point and 300 K vibrations. The channel's edges are HSE06's at r²SCAN's lattice, with the valence edge raised as spin–orbit coupling raises r²SCAN's. The code is our DFT code, but for the channel's lattice and spin–orbit shift and the glass's ε∞, which are VASP's. The optical permittivity is from r²SCAN in VASP.", "check_against_measurements": {"summary": "This method failed its check, against internal photoemission from one group on 12 channels and photoemission from seven groups on silicon. Between channels, a change in the insulator's conduction edge over the channel's valence edge was 0.68 eV off (root mean square), where 0.5 was allowed and predicting no change gives 0.70. A change of insulator was 0.69 eV off for electrons, against 0.64, and 0.87 for holes, against 0.92. Without silica, both were about twice as far off as predicting no change. Against internal photoemission, the conduction edges of insulators other than silica lay 0.5 eV too low on silicon, on average, and 0.5 eV too high on germanium. Barriers for holes were 0.7 eV too high on average, and Al₂O₃'s and HfO₂'s on silicon 0.9 to 2.3 eV too high. Nine of the alloy channels weren't compared, SiGe among them. The channel's gap, which the barrier for electrons subtracts, is unchecked, as are the density, the permittivity and the bonds.", "properties": {}}, "caveats": ["The potential feels no long-range field, and it sets where the ions near the interface end up, and so the interface's dipole. Melting eight pairs again in r²SCAN moved their mean barriers by up to 0.7 eV, and the standard errors leave that out.", "A stack has a gap if r²SCAN gives it over 0.3 eV at its one k-point. The others are averaged in, and the mean is unsound if they are the majority.", "By our own rule, a cell is partly crystallised if its cations' strongest Bragg peak is over half a perfect crystal's. Glassy ones have 0.15 to 0.4 of it, and some lie between.", "The hybrid's gaps of these glasses can miss those of real films by about 2 eV either way. Silica's is 9.9 eV against a measured 8.9 (Afanas'ev and Stesmans, 2000)."], "percent_of_stacks_with_a_gap": 100.0, "channel_gap_ev": 2.237, "values": {"electron_barrier_ev": 1.304, "hole_barrier_ev": 1.574, "insulator_gap_ev": 5.115, "density_g_cm3": 6.003, "optical_permittivity": 4.311}, "standard_errors_of_sampling": {"electron_barrier_ev": 0.114, "hole_barrier_ev": 0.095, "insulator_gap_ev": 0.123, "density_g_cm3": 0.082, "optical_permittivity": 0.052}, "standard_deviation_between_stacks_ev": 0.251, "with_the_glass_edges_from": {"r2scan": {"electron_barrier_ev": 0.741, "hole_barrier_ev": 0.802}, "hse06": {"electron_barrier_ev": 1.047, "hole_barrier_ev": 1.465}, "dielectric_dependent_pbe0_at_rest": {"electron_barrier_ev": 1.331, "hole_barrier_ev": 1.745}}, "partly_crystallised_but_counted_with_the_rest": {"stacks": "1 of 10", "cells_of_the_glass": "3 of 6"}, "definitions": "The barrier for holes is the channel's valence edge less the insulator's, and that for electrons is the insulator's conduction edge less the channel's. By our own rule, the glass's valence edge passes over one filled level for every 20 anions, which in oxides usually puts it 0.2 to 0.7 eV under the highest, and with nitrogen can put it further. Its conduction edge passes over up to as many empty levels that are spread over fewer than ten atoms.", "run_times": ["r²SCAN and HSE06 on the channel's crystal in our DFT code (8 atoms): 15 s on 16 vCPUs (AMD EPYC).", "melt, quench and vibrations of the glass with PET-MAD, 6 runs (92 atoms): 1,781 to 1,910 s each on 4 vCPUs (AMD EPYC).", "r²SCAN relaxation of the glass in our DFT code, 6 runs (92 atoms): 167 to 620 s each on 16 vCPUs (AMD EPYC).", "levels of the glass in our DFT code, once with HSE06 and twice with dielectric-dependent PBE0, 6 runs (92 atoms): 241 to 458 s each on 16 vCPUs (AMD EPYC, Intel Xeon).", "melt and quench of the insulator on the channel with PET-MAD, 10 runs (207 atoms): 588 to 1,758 s each on 16 vCPUs (AMD EPYC, Intel Xeon).", "r²SCAN relaxation of the stack in our DFT code, 10 runs (207 atoms): 202 to 767 s each on 16 vCPUs (AMD EPYC, Intel Xeon)."]}